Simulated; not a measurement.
{"formula": "LaCu5Ag", "space_group": "Pnma", "property": "relaxed structure and formation energy", "method": {"name": "r²SCAN", "program": "dft", "known_error": "On alloys and other crystals with few anions or none in our tests, it missed measured formation enthalpies by 0.05 eV per atom and volumes by 1.5% on average. Its competing phases and elements may have used any of our builds. Put on one zero, their energies agreed within 0.13 meV per atom in nine of ten, but about one magnetic run in fifty ended in another state."}, "notes": ["A learned potential took the relaxation's first steps, and DFT finished it. No distortion of lower symmetry was looked for, except any that an order of spins or orbitals brings, so the crystal may be unstable against one.", "The hull is built from a list of measured and predicted phases of these elements, in the same method. Most of those were relaxed by a learned potential and then loosely by DFT, which in a few left the potential's cell as it was.", "In our tests the cohesive energies of 22 transition metals missed by 0.4 eV per atom on average, and a compound carries its elements' errors in proportion.", "The states at the Fermi level are averaged over about 0.1 eV.", "A label such as Cu1 counts that element's sites, in the structure's order.", "The formation energy is relative to double hcp La, fcc Cu and fcc Ag.", "Our list of phases has no other structure of this formula, so none was compared."], "structure": {"cell": {"a": 8.328, "b": 5.051, "c": 10.42}, "sites": [["La", "4c", 0.2409, 0.25, 0.064], ["Cu", "4c", 0.0844, 0.25, 0.5149], ["Cu", "4c", 0.1843, 0.25, 0.7445], ["Cu", "4c", 0.4474, 0.25, 0.6111], ["Cu", "8d", 0.0666, -0.0004, 0.3133], ["Ag", "4c", 0.3585, 0.25, 0.3633]], "relaxed_in": "r²SCAN", "before_relaxation": {"source": "a calculated one from the Alexandria database", "space_group": "Pnma", "cell": {"a": 8.392, "b": 5.119, "c": 10.513}, "sites": [["La", "4c", 0.2417, 0.25, 0.0635], ["Cu", "4c", 0.0859, 0.25, 0.5157], ["Cu", "4c", 0.1845, 0.25, 0.7448], ["Cu", "4c", 0.4461, 0.25, 0.6096], ["Cu", "8d", 0.0669, 0.0004, 0.3132], ["Ag", "4c", 0.3593, 0.25, 0.3628]]}}, "values": {"formation_energy_eV_per_atom": -0.145, "energy_above_hull_meV_per_atom": 0, "cohesive_energy_eV_per_atom": 3.9, "band_gap_eV": 0.0, "states_at_fermi_level_per_eV_per_atom": 0.44, "unenhanced_sommerfeld_coefficient_mJ_per_K2_per_mol_of_atoms": 1.04, "density_g_per_cm3": 8.55, "volume_Å3_per_atom": 15.65, "magnetic_order": "none", "dimensions_of_bonding": 3, "is_polar": false, "nearest_neighbours_Å": {"Cu–Cu": 2.46, "Cu–Ag": 2.69, "La–Cu": 2.96}, "neighbours": {"La": "15 Cu at 2.96 to 3.36 Å and 4 Ag (2 at 3.27 and 2 at 3.38 Å)", "Cu1": "8 Cu (5 at 2.46 to 2.53 and 3 at 2.91 to 3.18 Å), 1 Ag at 2.78 Å and 3 La (2 at 2.96 and 1 at 2.98 Å)", "Cu2": "7 Cu at 2.48 to 2.59 Å, 2 Ag at 2.83 Å and 3 La (2 at 3.21 and 1 at 3.36 Å) [icosahedron]", "Cu3": "5 Cu (4 at 2.46 to 2.59 and 1 at 3.18 Å), 3 Ag (1 at 2.69 and 2 at 3.01 Å) and 3 La (2 at 3.01 and 1 at 3.05 Å)", "Cu4": "7 Cu at 2.46 to 2.53 Å, 2 Ag at 2.79 and 2.83 Å and 3 La (1 at 3.23, 1 at 3.25 and 1 at 3.31 Å) [icosahedron]", "Ag": "10 Cu at 2.69 to 3.01 Å and 4 La (2 at 3.27 and 2 at 3.38 Å)"}, "lowest_mixture_of_other_formulas": [{"formula": "LaCu5", "space_group": "P6/mmm", "share_of_atoms": 0.475, "formation_energy_eV_per_atom": -0.137, "structure_is_from": "the Materials Project"}, {"formula": "LaCu13", "space_group": "Fm-3c", "share_of_atoms": 0.343, "formation_energy_eV_per_atom": -0.077, "structure_is_from": "the Materials Project"}, {"formula": "La14Ag51", "space_group": "P-6", "share_of_atoms": 0.182, "formation_energy_eV_per_atom": -0.253, "structure_is_from": "the Materials Project"}], "energy_above_that_mixture_meV_per_atom": -7}, "notes_on_the_results": {"notes": ["The relaxed crystal is itself among the listed phases, one built by analogy with a form of CeCu₅Ag.", "No lower state came from starting with parallel spins."]}, "run_times": {"relaxation_and_ground_state": ["The learned potential PET-MAD, first guess at the structure, which DFT may not use (28 atoms): 20 s on 4 vCPUs (AMD EPYC).", "r²SCAN single point (28 atoms, 24 k-points, spin-polarised): 23 s on 4 vCPUs (AMD EPYC).", "r²SCAN single point, 4 runs (28 atoms): from 9 s (90 k-points, light settings) to 40 s (90 k-points, spin-polarised, light settings) on 16 vCPUs, summing to 84 s.", "r²SCAN relaxation (28 atoms, 96 k-points, 6 steps): 19 s on 16 vCPUs (AMD EPYC).", "r²SCAN single point with band energies (28 atoms, 108 k-points, bands at 116 k-points): 28 s on 16 vCPUs (AMD EPYC).", "Together these used 38 vCPU-minutes."]}}